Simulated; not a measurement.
{"formula": "C13H9N2O3ReS", "space_group": "P-1", "property": "orbital make-up of the electronic states", "method": {"name": "r²SCAN+rVV10, with Löwdin's projections of the states", "program": "our DFT code", "known_error": "In our tests on 61 crystals, our DFT code and VASP agreed within 0.05 eV on a centre and 1 point on a share nine times in ten, but another choice of orbitals often changes a share by 10 to 60% of itself, and typically moves a centre by 0.1 eV, or by 0.3 for an early metal's d and 0.7 for a metal's p."}, "notes": ["Our DFT code projects the states on free atoms' orbitals, made orthogonal by Löwdin's method, and our own script averages over energy, so counts and shares are approximate.", "A shell's centre is the mean energy of the middle 80% of its filled states, over all its element's atoms, and its marks are the means around their 10% and 90% points. Its count includes its share of the bonds, so a formally empty shell has one too.", "What a shell has below the lowest energy that is counted, as in the 2s bands of N, O and F, is left out, so its count can be short.", "Energies are from the valence-band top, and states are counted down to −12 eV. A shell may have gaps between its marks, so its centre is a mean and needn't be a level. Weight in a distant band can pull a mark far out, and the centre too.", "The shares of the highest filled and the lowest empty state are means over any states that are degenerate with them. Those within 0.3 eV can differ, since a flatter band nearby can outweigh that state.", "The rest of the states lies in shells that aren't named, such as most elements' outer s, or in no orbital, as between the atoms. Most metals' empty p shells aren't projected on, so their neighbours' counts and shares take in part of that weight.", "These states are calculated without spin–orbit coupling, which would split Re 5d."], "caution": "The crystal's structure or ground state is in some doubt; see the notes after the results.", "values": {"filled_shells": {"N 2p": {"electrons_per_atom": 3.4, "centre_eV": -5.65, "lower_mark_eV": -10.0, "upper_mark_eV": -3.1}, "H 1s": {"electrons_per_atom": 0.6, "centre_eV": -6.47, "lower_mark_eV": -9.9, "upper_mark_eV": -4.0}, "Re 5d": {"electrons_per_atom": 5.7, "centre_eV": -2.74, "lower_mark_eV": -7.7, "upper_mark_eV": -0.7}, "C 2p": {"electrons_per_atom": 2.5, "centre_eV": -5.79, "lower_mark_eV": -9.4, "upper_mark_eV": -2.4}, "O 2p": {"electrons_per_atom": 4.5, "centre_eV": -6.31, "lower_mark_eV": -9.1, "upper_mark_eV": -2.9}, "S 3p": {"electrons_per_atom": 4.7, "centre_eV": -1.83, "lower_mark_eV": -4.7, "upper_mark_eV": 0.0}}, "shares_within_0.3_eV_of_the_valence_band_top_percent": {"S 3p": 60, "Re 5d": 19, "C 2p": 9, "O 2p": 8, "N 2p": 1, "the rest": 2}, "shares_within_0.3_eV_of_the_conduction_band_bottom_percent": {"C 2p": 70, "N 2p": 23, "S 3p": 2, "O 2p": 1, "Re 5d": 1, "the rest": 4}, "shares_of_the_highest_filled_state_percent": {"S 3p": 60, "Re 5d": 19, "C 2p": 9, "O 2p": 8, "N 2p": 1, "the rest": 2}, "shares_of_the_lowest_empty_state_percent": {"C 2p": 72, "N 2p": 20, "S 3p": 2, "O 2p": 2, "the rest": 4}}, "structure": {"cell": {"a": 7.988, "b": 8.401, "c": 10.402, "alpha": 100.79, "beta": 103.12, "gamma": 95.27}, "sites": [["N", "2i", 0.0167, 0.1593, 0.2941], ["N", "2i", 0.0726, 0.5937, 0.8163], ["H", "2i", 0.0569, 0.0598, 0.6587], ["H", "2i", 0.0709, 0.2373, 0.9176], ["H", "2i", 0.0783, 0.6206, 0.5219], ["H", "2i", 0.2356, 0.9161, 0.4723], ["H", "2i", 0.2498, 0.7765, 0.183], ["H", "2i", 0.2673, 0.48, 0.9133], ["H", "2i", 0.3545, 0.5501, 0.2841], ["H", "2i", 0.4188, 0.3715, 0.3859], ["H", "2i", 0.4814, 0.142, 0.4954], ["Re", "2i", 0.2423, 0.809, 0.8093], ["C", "2i", 0.0183, 0.3338, 0.872], ["C", "2i", 0.0518, 0.0332, 0.353], ["C", "2i", 0.0989, 0.4142, 0.2404], ["C", "2i", 0.1292, 0.4693, 0.8702], ["C", "2i", 0.1477, 0.279, 0.3045], ["C", "2i", 0.1586, 0.6733, 0.183], ["C", "2i", 0.2162, 0.021, 0.4259], ["C", "2i", 0.2175, 0.5463, 0.2399], ["C", "2i", 0.2187, 0.9321, 0.977], ["C", "2i", 0.3158, 0.2738, 0.3762], ["C", "2i", 0.3506, 0.1443, 0.438], ["C", "2i", 0.3694, 0.9976, 0.7806], ["C", "2i", 0.4537, 0.741, 0.8946], ["O", "2i", 0.2014, 0.0091, 0.077], ["O", "2i", 0.4231, 0.3087, 0.0546], ["O", "2i", 0.4427, 0.1121, 0.7601], ["S", "2i", 0.2493, 0.6468, 0.583]], "relaxed_in": "r²SCAN+rVV10", "starting_structure": "a measured one from the Crystallography Open Database"}, "ground_state": {"method": "r²SCAN+rVV10", "program": "our DFT code", "energy_above_hull_meV_per_atom": 221, "magnetic_order": "none"}, "notes_on_the_results": {"notes": ["The remaining notes are on the crystal's structure and ground state.", "Its volume ends 7% smaller than in the measured structure from which it began. The calculation leaves out thermal and zero-point expansion.", "In our tests on crystals of molecules, so narrow a gap in r²SCAN+rVV10 was typically 25 to 40% narrower than HSE06's."]}, "run_times": {"this_property": ["Our DFT code, r²SCAN+rVV10 single point with density of states (58 atoms, 36 k-points, 336-point k-mesh for the density of states): 3.5 min on 16 vCPUs (Intel Xeon)."]}}